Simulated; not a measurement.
{"formula": "Sc2MgZn5", "space_group": "Amm2", "property": "relaxed structure and formation energy", "method": {"name": "r²SCAN", "program": "dft", "known_error": "On alloys and other crystals with few anions or none in our tests, it missed measured formation enthalpies by 0.05 eV per atom and volumes by 1.5% on average. Its competing phases and elements may have used any of our builds. Put on one zero, their energies agreed within 0.13 meV per atom in nine of ten, but about one magnetic run in fifty ended in another state."}, "notes": ["The hull is built from a list of measured and predicted phases of these elements, in the same method. Most of those were relaxed by a learned potential and then loosely by DFT, which in a few left the potential's cell as it was.", "In our tests the cohesive energies of 22 transition metals missed by 0.4 eV per atom on average, and a compound carries its elements' errors in proportion.", "The states at the Fermi level are averaged over about 0.1 eV.", "A label such as Sc1 counts that element's sites, in the structure's order.", "The formation energy is relative to hcp Sc (ferromagnetic in r²SCAN, unlike the real metal; the moments lower that metal by about 40 meV per Sc atom), hcp Mg and hcp Zn.", "Our list of phases has no other structure of this formula, so none was compared."], "caution": "Some of these results are doubtful; see the notes after them.", "structure": {"cell": {"a": 4.386, "b": 6.405, "c": 9.649}, "sites": [["Sc", "2a", 0, 0, 0], ["Sc", "2b", 0.5, 0, 0.2673], ["Mg", "2a", 0, 0, 0.4722], ["Zn", "2b", 0.5, 0, 0.8055], ["Zn", "4d", 0, 0.2119, 0.7314], ["Zn", "4e", 0.5, 0.2156, 0.5436]], "relaxed_in": "r²SCAN", "before_relaxation": {"source": "a calculated one from the Open Quantum Materials Database", "space_group": "Amm2", "cell": {"a": 4.479, "b": 6.089, "c": 10.075}, "sites": [["Sc", "2a", 0, 0, 0], ["Sc", "2b", 0.5, 0, 0.3198], ["Mg", "2a", 0, 0, 0.5121], ["Zn", "2b", 0.5, 0, 0.8206], ["Zn", "4d", 0, 0.2442, 0.7489], ["Zn", "4e", 0.5, 0.2434, 0.5804]]}}, "values": {"formation_energy_eV_per_atom": -0.283, "energy_above_hull_meV_per_atom": 63, "cohesive_energy_eV_per_atom": 2.42, "band_gap_eV": 0.0, "states_at_fermi_level_per_eV_per_atom": 0.46, "unenhanced_sommerfeld_coefficient_mJ_per_K2_per_mol_of_atoms": 1.07, "density_g_per_cm3": 5.4, "volume_Å3_per_atom": 16.94, "magnetic_order": "none", "dimensions_of_bonding": 3, "is_polar": true, "nearest_neighbours_Å": {"Mg–Zn": 2.68, "Zn–Zn": 2.68, "Sc–Zn": 2.82}, "neighbours": {"Sc1": "10 Zn at 2.88 to 2.93 Å, 2 Mg at 3.21 Å and 2 Sc at 3.39 Å", "Sc2": "10 Zn at 2.82 to 3.22 Å, 2 Mg at 2.95 Å and 2 Sc at 3.39 Å", "Mg": "8 Zn (4 at 2.68, 2 at 2.85 and 2 at 2.97 Å) and 4 Sc (2 at 2.95 and 2 at 3.21 Å) [distorted anticuboctahedron]", "Zn1": "8 Zn (4 at 2.68, 2 at 2.88 and 2 at 2.93 Å) and 4 Sc (2 at 2.89 and 2 at 3.22 Å) [distorted anticuboctahedron]", "Zn2": "5 Zn (2 at 2.68, 1 at 2.71 and 2 at 2.84 Å), 2 Mg at 2.85 and 2.97 Å and 4 Sc (2 at 2.89, 1 at 2.90 and 1 at 2.93 Å)", "Zn3": "2 Mg at 2.68 Å, 5 Zn at 2.76 to 2.93 Å and 4 Sc (1 at 2.82, 2 at 2.88 and 1 at 3.00 Å)"}, "lowest_mixture_of_other_formulas": [{"formula": "ScZn2", "space_group": "P6/mmm", "share_of_atoms": 0.375, "formation_energy_eV_per_atom": -0.407, "structure_is_by_analogy": true}, {"formula": "ScMgZn4", "space_group": "P6/mmm", "share_of_atoms": 0.375, "formation_energy_eV_per_atom": -0.295, "structure_is_by_analogy": true}, {"formula": "ScMgZn2", "space_group": "Fm-3m", "share_of_atoms": 0.25, "formation_energy_eV_per_atom": -0.33, "structure_is_from": "the Materials Project"}], "energy_above_that_mixture_meV_per_atom": 63}, "notes_on_the_results": {"notes": ["DFT reaches this structure both by itself and after a learned potential has taken the relaxation's first steps. No distortion of lower symmetry was looked for, except any that an order of spins or orbitals brings, so the crystal may be unstable against one.", "The crystal's relaxation moved far from the starting structure.", "No lower state came from starting with parallel or opposed spins."]}, "run_times": {"relaxation_and_ground_state": ["The learned potential PET-MAD, first guess at the structure, which DFT may not use (8 atoms): 11 s on 4 vCPUs (AMD EPYC).", "r²SCAN single point, 9 runs (8 atoms): from 10 s (256 k-points, light settings) to 24 s (648 k-points) on 4 vCPUs (AMD EPYC), summing to 2.5 min.", "r²SCAN single point, 4 runs (16 atoms, spin-polarised, light settings): from 9 s to 19 s (both of those: 126 k-points) on 16 vCPUs (AMD EPYC), summing to 50 s.", "r²SCAN relaxation, 2 runs (8 atoms): 10 s (288 k-points, 5 steps) and 14 s (648 k-points, 4 steps) on 16 vCPUs (AMD EPYC).", "r²SCAN relaxation (8 atoms, 120 k-points, 7 steps): 21 s on 4 vCPUs (AMD EPYC).", "r²SCAN single point with band energies (8 atoms, 336 k-points, bands at 257 k-points): 9 s on 16 vCPUs (AMD EPYC).", "Together these used 34 vCPU-minutes."]}}